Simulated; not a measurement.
{"formula": "Y3IrGa3Sn2", "space_group": "P-62m", "property": "plasma frequency and Fermi velocity", "method": {"name": "r²SCAN", "program": "The DFT code and BoltzTraP2 26.3.1", "known_error": "In our tests on 28 metals, its plasma frequencies missed the measured ones by 13% in the median and were mostly too high, most of all in the magnets Fe and FeSn, at 1.7 and 2.6 times the measured."}, "notes": ["BoltzTraP2 interpolated the bands from 96 irreducible k-points. The sums over the Fermi surface are at 300 K, without spin–orbit coupling. The plasma frequency is Drude's, unscreened. All electrons are taken to have one mean free path λ, which isn't calculated. Correlations that make electrons heavier are left out."], "values": {"plasma_frequency_eV": 3.06, "rms_fermi_velocity_1e5_m_per_s": 5.91, "resistivity_times_mean_free_path_1e-16_ohm_m2": 31.6, "lowest_plasma_frequency_eV": 2.94, "highest_plasma_frequency_eV": 3.3, "resistivity_times_mean_free_path_along_best_axis_1e-16_ohm_m2": 24.3, "resistivity_times_mean_free_path_along_worst_axis_1e-16_ohm_m2": 37.1}, "structure": {"cell": {"a": 7.254, "c": 4.303}, "sites": [["Y", "3f", 0.3911, 0, 0], ["Ir", "1a", 0, 0, 0], ["Ga", "3g", 0.7796, 0, 0.5], ["Sn", "2d", "1/3", "2/3", 0.5]], "relaxed_in": "r²SCAN", "starting_structure": "a calculated one from the Alexandria database"}, "ground_state": {"method": "r²SCAN", "program": "dft", "energy_above_hull_meV_per_atom": 27, "magnetic_order": "none"}, "notes_on_the_results": {"notes": ["The plasma frequency is 2.94 eV in the ab plane and 3.30 along c, with a root mean square of 3.06. On their own k-mesh, these sums have 0.22 states per eV and atom at the Fermi level.", "The resistivity times λ is 37.1 × 10⁻¹⁶ Ω m² in the ab plane and 24.3 along c, with a harmonic mean of 31.6."]}, "run_times": {"this_property": ["r²SCAN single point with band energies, 2 runs (9 atoms, 324 k-points): 21 s (bands at 48 k-points) and 25 s (bands at 96 k-points) on 4 vCPUs (AMD EPYC).", "r²SCAN single point with band energies (9 atoms, 324 k-points, bands at 320 k-points): 11 s on 16 vCPUs (AMD EPYC).", "BoltzTraP2, band interpolation and Boltzmann transport, 2 runs (9 atoms, 5 bands): 4 s (48 irreducible k-points) and 4 s (96 irreducible k-points) on 4 vCPUs (AMD EPYC).", "Together these used 6.5 vCPU-minutes."]}}